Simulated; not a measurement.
{"material": "amorphous Fe₈₀B₁₀Co₁₀", "nominal_atomic_percent": {"B": 10.0, "Co": 10.0, "Fe": 80.0}, "how_its_cells_were_made": "The learned potential PET-OMat-S 1.0 cooled 4 melts of about 100 atoms (starting temperature 2500 to 3000 K) at 69 to 83 K/ps, with its pressure corrected to DFT's, to 45% of their starting temperature, and then to 300 K in a few ps. VASP, in r²SCAN at one k-point, with collinear spin from a ferromagnetic start, then relaxed each glass's atoms and volume at 0 K. So fast a quench leaves more disorder than a real glass has, and the composition may really crystallise or unmix.", "cell": "Number 4 of 4. One cell's values scatter about the glass's.", "atoms_in_the_cell": {"B": 10, "Co": 10, "Fe": 80}, "structure": {"method": "A learned potential's quench, relaxed in r²SCAN by VASP.", "cubic_cell_side_angstrom": 10.401, "positions_angstrom": {"B": [[3.06, 5.18, 5.85], [8.19, 0.61, 9.56], [8.28, 6.68, 5.04], [10.34, 2.07, 7.36], [6.43, 8.2, 8.29], [3.3, 9.97, 4.27], [3.56, 0.34, 7.26], [2.3, 7.77, 7.47], [5.63, 4.39, 2.77], [5.11, 0.48, 0.72]], "Co": [[8.42, 9.78, 2.74], [8.58, 6.66, 2.99], [3.64, 6.3, 7.35], [8.65, 2.31, 5.38], [10.04, 0.3, 6.45], [6.4, 2.05, 6.46], [8.11, 5.77, 0.56], [3.82, 6.75, 1.03], [2.18, 3.92, 2.99], [5.95, 2.5, 1.9]], "Fe": [[10.3, 8.37, 2.47], [1.71, 5.05, 0.45], [1.96, 0.43, 5.8], [1.92, 1.7, 7.79], [4.15, 5.02, 9.24], [1.97, 6.7, 2.67], [6.4, 9.47, 9.84], [0.06, 5.26, 2.56], [1.27, 8.79, 0.32], [6.13, 6.11, 7.86], [6.05, 4.72, 0.47], [1.21, 2.78, 1.25], [3.95, 7.98, 3.53], [2.7, 3.01, 9.74], [4.97, 4.31, 6.25], [9.09, 4.61, 4.63], [6.96, 8.12, 3.85], [8.25, 9.47, 7.96], [7.53, 4.39, 6.46], [2.97, 3.1, 5.47], [7.18, 0.56, 1.08], [3.42, 8.96, 6.13], [9.24, 9.43, 0.11], [2.2, 1.37, 3.58], [8.32, 2.08, 2.64], [1.12, 6.19, 7.01], [5.01, 2.61, 10.2], [6.63, 3.2, 4.36], [3.37, 1.67, 1.34], [9.63, 4.01, 0.75], [0.64, 8.59, 6.46], [5.03, 6.97, 5.56], [7.74, 8.03, 1.25], [7.65, 2.78, 10.33], [7.62, 0.06, 5.84], [8.27, 4.75, 8.82], [7.73, 4.39, 2.43], [5.83, 7.09, 10.17], [5.62, 8.94, 1.91], [0.09, 8.05, 8.69], [10.22, 6.88, 0.59], [6.38, 1.2, 8.8], [3.88, 4.28, 1.45], [3.99, 5.29, 3.9], [9.08, 8.7, 5.02], [6.2, 3.65, 8.4], [2.36, 6.97, 9.48], [9.99, 4.11, 6.98], [1.37, 9.04, 4.24], [2.57, 9.49, 2.24], [4.58, 0.4, 2.87], [0.68, 2.51, 5.48], [8.4, 2.2, 7.94], [5.91, 6.44, 2.27], [6.61, 5.61, 4.42], [3.81, 9.07, 0.27], [4.3, 8.34, 8.37], [7.08, 7.91, 6.38], [2.26, 4.18, 7.62], [4.37, 1.14, 5.43], [1.27, 4.8, 4.91], [0.09, 5.53, 9.05], [4.27, 2.39, 7.74], [0.02, 6.82, 4.63], [10.37, 2.89, 3.23], [0.53, 0.36, 2.03], [9.91, 0.57, 4.16], [9.09, 6.59, 6.98], [8.18, 7.39, 9.2], [2.43, 7.02, 5.19], [1.65, 0.76, 10.27], [9.53, 1.48, 0.57], [10.21, 0.4, 8.75], [6.73, 0.78, 3.81], [2.11, 9.62, 8.37], [5.38, 9.45, 4.85], [5.6, 10.0, 7.26], [3.96, 0.58, 9.3], [4.34, 2.79, 3.55], [0.23, 3.02, 9.21]]}}, "density": {"method": "The volume that VASP's r²SCAN gave after the learned potential's quench.", "known_error": "Against 31 measured amorphous metals it was 3% high on average, and its root-mean-square error in a change was 9%.", "g_per_cm3": 7.62}}